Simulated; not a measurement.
{"formula": "ScAl3", "space_group": "P6_3/mmc", "property": "orbital make-up of the electronic states", "method": {"name": "r²SCAN, with Löwdin's projections of the states", "program": "our DFT code", "known_error": "In our tests on 61 crystals, our DFT code and VASP agreed within 0.05 eV on a centre and 1 point on a share nine times in ten, but another choice of orbitals often changes a share by 10 to 60% of itself, and typically moves a centre by 0.1 eV, or by 0.3 for an early metal's d and 0.7 for a metal's p."}, "notes": ["Our DFT code projects the states on free atoms' orbitals, made orthogonal by Löwdin's method, and our own script averages over energy, so counts and shares are approximate.", "A shell's centre is the mean energy of the middle 80% of its filled states, over all its element's atoms, and its marks are the means around their 10% and 90% points. Its count includes its share of the bonds, so a formally empty shell has one too.", "Energies are from the Fermi level, and states are counted down to −17 eV. A shell may have gaps between its marks, so its centre is a mean and needn't be a level. Weight in a distant band can pull a mark far out, and the centre too.", "Densities of states are of both spins, and are converged to about 5%, except beside narrow peaks and in dips. Those at the Fermi level are averaged over about 0.1 eV, so beside a steep edge they take in its tail.", "The rest of the states lies in shells that aren't named, such as most elements' outer s, or in no orbital, as between the atoms. Most metals' empty p shells aren't projected on, so their neighbours' counts and shares take in part of that weight.", "The d shell of Sc is wide enough to take in part of the neighbours' states, so its weight in the filled states and at the Fermi level can be too high."], "values": {"filled_shells": {"Sc 3d": {"electrons_per_atom": 2.2, "centre_eV": -2.14, "lower_mark_eV": -5.2, "upper_mark_eV": -0.5}, "Al 3p": {"electrons_per_atom": 2.2, "centre_eV": -3.71, "lower_mark_eV": -7.8, "upper_mark_eV": -1.1}}, "states_at_the_fermi_level_per_eV_per_atom": 0.24, "mean_states_per_eV_per_atom_in_ranges_from_the_fermi_level": {"−1.5 to 0 eV": 0.34, "−0.3 to 0 eV": 0.29, "0 to 0.3 eV": 0.24, "0 to 1.5 eV": 0.48}, "shares_at_the_fermi_level_percent": {"Al 3p": 42, "Sc 3d": 40, "the rest": 18}, "states_at_the_fermi_level_per_eV_per_atom_of_its_element": {"Sc 3d": 0.39, "Al 3p": 0.13}}, "structure": {"cell": {"a": 5.834, "c": 9.281}, "sites": [["Sc", "2a", 0, 0, 0], ["Sc", "2c", "1/3", "2/3", 0.25], ["Al", "6g", 0.5, 0, 0], ["Al", "6h", 0.8242, 0.6484, 0.25]], "relaxed_in": "r²SCAN", "starting_structure": "a calculated one from the Alexandria database"}, "ground_state": {"method": "r²SCAN", "program": "our DFT code", "energy_above_hull_meV_per_atom": 14, "magnetic_order": "none"}, "notes_on_the_results": {"notes": ["Within 1.5 eV of the Fermi level the density of states, per eV and atom and averaged over about 0.1 eV, is highest (0.72) at +1.25 eV. Within 1.5 eV of the Fermi level it is lowest (0.23) at +0.15 eV.", "The remaining notes are on the crystal's structure and ground state.", "The crystal lies 14 meV per atom above another structure of this formula, one from the Materials Project in space group Pm-3m."]}, "run_times": {"this_property": ["Our DFT code, r²SCAN single point with density of states (16 atoms, 196 k-points, 1,183-point k-mesh for the density of states): 10 s on 16 vCPUs (AMD EPYC)."]}}